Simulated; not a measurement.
{"formula": "Bi4O4Se3", "space_group": "Amm2", "property": "surface energy and band edges", "of": {"face": "(1 0 2)", "terminations": ["O, with Bi at 0.64 Å beneath it as cut", "Se, with O at 0.96 Å beneath it as cut"]}, "method": {"name": "r²SCAN on a slab, with HSE06 for the band edges that are marked so", "program": "dft", "known_error": "We haven't tested such a face's values against measurement."}, "notes": ["The cut breaks 14.3 Bi–Se (3.12 to 3.18 Å), 4.8 Bi–O (2.31 to 2.40 Å) and 2.4 Se–Se (3.06 Å) bonds per nm², for the two new faces together.", "The slab's two sides differ, so its energy and stress are their means, and any pair of numbers is in the order of the terminations.", "The slab is bare and stoichiometric. A learned potential (PET-OMat) chose its cut and starting positions, from which r²SCAN relaxed it, with its middle held. A reconstruction may have been missed.", "The remaining notes are on the crystal's structure and ground state.", "The ground state's two gaps alone don't show whether spin–orbit coupling has inverted the bands.", "Without spin–orbit coupling, the gap in r²SCAN of a compound of Pb, Bi or Po can be far wider than the real one, as it is in PbTe and Bi₂Te₃.", "With spin–orbit coupling a gap in r²SCAN is usually too narrow, unless the bands are inverted, so it needn't be nearer the real one than the gap without."], "caution": "Some of these results are doubtful; see the notes after them.", "structure": {"cell": {"a": 8.379, "b": 3.923, "c": 13.282}, "sites": [["Bi", "2a", 0, 0, 0], ["Bi", "2b", 0.5, 0, 0.0165], ["Bi", "4c", 0.2324, 0, 0.6879], ["O", "2a", 0, 0, 0.5824], ["O", "2b", 0.5, 0, 0.612], ["O", "4c", 0.2402, 0, 0.0848], ["Se", "2a", 0, 0, 0.2969], ["Se", "4c", 0.3542, 0, 0.3516]], "relaxed_in": "r²SCAN", "starting_structure": "a calculated one, made by putting other elements into a structure from the Materials Project or the Crystallography Open Database and relaxing it with the learned potential PET-OMat", "slab": {"atoms": 33, "thickness_A": 15.6, "surface_cell": {"a": 3.92, "b": 10.87, "gamma": 79.6}}}, "values": {"mean_surface_energy_J_per_m2": 0.49, "ionisation_energy_eV": null, "electron_affinity_eV": null, "mean_tensile_surface_stress_averaged_over_directions_N_per_m": 0.9, "outer_atoms_move_out_from_slab_middle_A": [{"O": -0.42}, {"Se": -0.09}]}, "ground_state": {"method": "r²SCAN", "program": "dft", "energy_above_hull_meV_per_atom": 49, "magnetic_order": "none"}, "notes_on_the_results": {"notes": ["Once relaxed, the slab seems to have an electric field inside, which tilts its levels from one face to the other. So its levels are unreliable, and aren't given as values.", "The surface stress isn't converged with thickness: a thinner slab gives 0.4 N/m.", "The values leave out spin–orbit coupling, which takes the crystal's gap from 0.91 to 0.38 eV, and can move both band edges. If it inverts the bands, the real face may have states that cross the gap.", "Another cut of this face gives 0.34 J/m², as the mean of its two sides."]}, "run_times": {"this_property": ["The learned potential PET-OMat, first guess at the structure, which DFT may not use (11 atoms): 10 s on 4 vCPUs (AMD EPYC).", "The learned potential PET-OMat, screening and relaxations of candidate slabs, 5 runs (at most 128 atoms): from 65 s (1 face) to 5.3 min (13 faces) on 16 vCPUs (AMD EPYC), summing to 10 min.", "r²SCAN single point, 34 runs: from 13 s (22 atoms, 120 k-points) to 5.8 min (110 atoms, 28 k-points, cell with vacuum) on 16 vCPUs (AMD EPYC), summing to 50 min.", "r²SCAN single point, 7 runs: from 35 s (11 atoms, 320 k-points) to 72 s (11 atoms, 208 k-points) on 4 vCPUs, summing to 5.5 min.", "r²SCAN relaxation in a fixed cell, 7 runs (cell with vacuum): from 39 s (22 atoms, 18 k-points, 8 steps) to 8.4 min (110 atoms, 6 k-points, 13 steps) on 16 vCPUs (AMD EPYC), summing to 17 min.", "r²SCAN single point with band energies, 3 runs (cell with vacuum): from 62 s (33 atoms, 24 k-points, bands at 24 k-points) to 6.3 min (110 atoms, 12 k-points, bands at 17 k-points) on 16 vCPUs (AMD EPYC), summing to 8.5 min.", "r²SCAN single point with band energies, 2 runs (11 atoms, bands at 1 k-point): 23 s (96 k-points) and 25 s (80 k-points) on 4 vCPUs (AMD EPYC).", "HSE06 single point with band energies (11 atoms, 80 k-points, bands at 5 k-points): 1.8 min on 16 vCPUs (AMD EPYC).", "HSE06 single point, 2 runs (22 atoms, 10 k-points, cell with vacuum): 10 to 12 min each on 16 vCPUs (AMD EPYC).", "Together these used 30 vCPU-hours.", "These runs were for 11 cuts of its faces together."]}}